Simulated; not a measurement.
{"formula": "Ca2Pt3AgSn4", "space_group": "P-4m2", "property": "electric field gradients and quadrupole couplings", "method": {"name": "r²SCAN", "program": "our DFT code", "known_error": "These runs use's own PAW data, which differ from the ground state's."}, "notes": ["The gradients are for atoms at rest. Vzz is the tensor's principal value of largest size. A coupling is the size of eQVzz/h, for the isotope's tabulated quadrupole moment Q (Stone, IAEA, INDC(NDS)-0833, 2021). A site's number counts its element's sites in the structure's order.", "Spin–orbit coupling is left out, which can move the gradients at and beside Pt and Sn. In our tests it moved some heavy elements' by next to nothing, and Bi's in Bi₂Se₃ by over half."], "caution": "Some of these results are doubtful; see the notes after them.", "values": {"sites": {"Ca": {"Vzz_1e21_V_per_m2": 0.81, "asymmetry": 0.49, "isotope": "43Ca", "quadrupole_coupling_size_MHz": 0.798, "highest_NQR_line_MHz": 0.167}, "Pt1": {"Vzz_1e21_V_per_m2": 1.05, "asymmetry": 0.0, "Vzz_axis": "along c"}, "Pt2": {"Vzz_1e21_V_per_m2": -3.24, "asymmetry": 0.51, "Vzz_axis": "along c (towards a neighbouring Sn)"}, "Ag": {"Vzz_1e21_V_per_m2": 2.01, "asymmetry": 0.0}, "Sn1": {"Vzz_1e21_V_per_m2": -7.42, "asymmetry": 0.0}, "Sn2": {"Vzz_1e21_V_per_m2": -7.86, "asymmetry": 0.0}, "Sn3": {"Vzz_1e21_V_per_m2": 3.41, "asymmetry": 0.33}}}, "structure": {"cell": {"a": 4.568, "c": 10.883}, "sites": [["Ca", "2g", 0, 0.5, 0.2453], ["Pt", "1a", 0, 0, 0], ["Pt", "2g", 0, 0.5, 0.6275], ["Ag", "1b", 0.5, 0.5, 0], ["Sn", "1c", 0.5, 0.5, 0.5], ["Sn", "1d", 0, 0, 0.5], ["Sn", "2g", 0, 0.5, 0.8667]], "relaxed_in": "r²SCAN", "starting_structure": "a calculated one from the Alexandria database"}, "ground_state": {"method": "r²SCAN", "program": "our DFT code", "energy_above_hull_meV_per_atom": 67, "magnetic_order": "none"}, "repeats": [{"of": "a calculation of field gradients", "report": ["Electric field gradients at Pt, by VASP in r²SCAN, for the crystal at rest. Vzz is the tensor's principal value of largest size, in 10²¹ V/m², and η its asymmetry. Every atom is held where it was in our DFT code's calculation of the field gradients.", "Pt1: Vzz = +1.45 along c and η = 0. A coarser mesh of k-points changes it by 9%.", "Pt2: Vzz = −3.31 along c (towards a neighbouring Sn) and η = 0.60.", "Of these sites Pt2 counts, since its gradient is the largest.", "Vzz at other sites: Ca +0.79, Ag +1.66, Sn1 −6.68, Sn2 −7.08, Sn3 +2.40.", "Spin–orbit coupling is left out, which can move the gradients at and beside Pt and Sn.", "The number of sites follows from the structure, which the repeat holds, so it isn't checked.", "In our repeats of about 150 crystals, VASP's gradients of over 10²¹ V/m² at Os to Hg differed in size from those of our DFT code by a median 19%, and were the larger four times in five."]}], "notes_on_the_results": {"notes": ["At Pt1, a coarser mesh of k-points changes the gradient by 13%.", "At Pt2, a coarser mesh of k-points changes the gradient by 5%.", "By Löwdin's projections in our DFT code, Pt1's d orbitals hold 9.15 electrons, and dxy + dx²−y² − (dxz + dyz)/2 − dz² is 0.00, with z along the axis of Vzz; Pt2's d orbitals hold 9.10 electrons, and dxy + dx²−y² − (dxz + dyz)/2 − dz² is −0.05, with z along the axis of Vzz. These counts move charge from anions to cations, so they compare only between sites with like neighbours, and to about 0.03 electron. A positive imbalance makes Vzz more positive, but uneven p orbitals, which aren't counted, often outweigh it.", "The gradient at Pt1 and Pt2 is what is left of large parts that cancel.", "At Ca, Ag, Sn1, Sn2 and Sn3, a coarser mesh of k-points may change the gradient by up to a quarter, or by 0.04 × 10²¹ V/m² where it is small.", "We haven't compared a gradient at Pt1 and Pt2 with measurement, so the known error doesn't cover it."]}, "run_times": {"this_property": ["Our DFT code, r²SCAN single point with electric field gradients (10 atoms, 1,690 k-points): 1.7 min on 4 vCPUs (Intel Xeon).", "Our DFT code, r²SCAN single point with electric field gradients on a coarser k-mesh as a check (10 atoms, 784 k-points): 2.5 min on 4 vCPUs (Intel Xeon).", "Our DFT code, r²SCAN single point (10 atoms, 384 k-points): 37 s on 4 vCPUs (AMD EPYC).", "Together these used 19 vCPU-minutes."]}}